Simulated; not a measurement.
{"formula": "TiS3", "space_group": "Cmcm", "property": "effective masses", "method": {"name": "r²SCAN+rVV10 without spin–orbit coupling or phonons, as the bare bands' conductivity masses, averaged over each edge's carriers at 300 K", "program": "The DFT code and BoltzTraP2 26.3.1"}, "notes": ["The layers lie in the ac plane.", "A carrier's mass is the harmonic mean over directions.", "The distance to the next band is the least at one k-point, among the states within 0.1 eV of the edge.", "Coordinates of k are in the reciprocal axes of the conventional cell."], "caution": "Some of these results are doubtful; see the notes after them.", "values": {"electron_mass_mₑ": 0.89, "electron_masses_by_direction_mₑ": {"along c": 0.42, "along a": 1.6, "along b": 2.6}, "electron_mass_within_layers_mₑ": 0.67, "electron_density_of_states_mass_mₑ": 1.1, "effective_density_of_conduction_states_at_300_K_per_cm3": 3.1e+19, "conduction_bottom_at": "zone-boundary point k = (0, 1, 0)", "distance_to_the_next_conduction_band_eV": 0.32, "hole_mass_mₑ": 0.73, "hole_masses_by_direction_mₑ": {"along a": 0.44, "along c": 0.7, "along b": 2.6}, "hole_mass_within_layers_mₑ": 0.54, "hole_density_of_states_mass_mₑ": 0.88, "effective_density_of_valence_states_at_300_K_per_cm3": 2.1e+19, "valence_top_at": "zone-boundary point k = (0, 1, 0)", "distance_to_the_next_valence_band_eV": 0.21}, "measured": ["Measured on TiS3 (P21/m): hole mass 0.37 m_e (along a, nano-ARPES).", "Measured on TiS3 (P21/m): hole mass 0.95 m_e (along b, nano-ARPES)."], "structure": {"cell": {"a": 4.993, "b": 17.749, "c": 3.404}, "sites": [["Ti", "4c", 0, 0.175, 0.25], ["S", "4c", 0, 0.7253, 0.25], ["S", "8g", 0.204, 0.9095, 0.25]], "relaxed_in": "r²SCAN+rVV10", "starting_structure": "a calculated one from the Alexandria database"}, "ground_state": {"method": "r²SCAN+rVV10", "program": "dft", "energy_above_hull_meV_per_atom": 6, "magnetic_order": "none"}, "notes_on_the_results": {"notes": ["The gap of these bands, 0.40 eV, is well under HSE06's with spin–orbit coupling, 1.00, so their edges may be other states than the real ones, or have other shapes.", "The remaining notes are on the crystal's structure and ground state.", "The crystal lies 6 meV per atom above another structure of this formula, a measured one (COD 1520546) in space group P2_1/m.", "In r²SCAN+rVV10, a gap as narrow as this crystal's is often half the real one, or less."], "on_the_method": {"known_error": "These bands' gap is far from HSE06's, which our tests don't cover, and a light band's mass can then be off by a factor of two or more."}}, "run_times": {"this_property": ["r²SCAN+rVV10 single point with band energies, 2 runs (8 atoms, 160 k-points): 10 s (bands at 70 k-points) and 11 s (bands at 20 k-points) on 4 vCPUs (AMD EPYC).", "r²SCAN+rVV10 single point with band energies, 4 runs (8 atoms, 160 k-points): from 4 s (bands at 118 k-points) to 5 s (bands at 320 k-points) on 16 vCPUs (AMD EPYC), summing to 19 s.", "BoltzTraP2, band interpolation and Boltzmann transport (8 atoms, 4 bands, 427 irreducible k-points): 28 s on 4 vCPUs (AMD EPYC).", "Together these used 8.3 vCPU-minutes."]}}